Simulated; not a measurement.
{"property": "core-level binding energies and their shifts (XPS)", "surface": "hydroxylated α-Al₂O₃(0001), with 5.1 terminal OH and 5.1 bridging OH per nm²", "species": "What this step leaves on the surface.", "step": "First ligand exchange, on hydroxylated α-Al₂O₃(0001), with 5.1 terminal OH and 5.1 bridging OH per nm²: SiMe₃(NMe₂) binds at O–H and loses NMe₂ as HNMe₂", "equation": "O–H* + SiMe₃(NMe₂) → O–SiMe₃* + HNMe₂", "notation": "A star marks what is bound to the surface. Me is methyl and NMe₂ is dimethylamido.", "molecules": ["SiMe₃(NMe₂), (dimethylamino)trimethylsilane (DMATMS)", "HNMe₂, dimethylamine"], "structure_from": "r²SCAN+rVV10 in our DFT code relaxed it, after a search with a learned potential. In that functional the step's energy is -0.99 eV, where a negative one is downhill. That doesn't show that the step occurs, and the product may have lower forms.", "series": ["Core levels after a step on several surfaces: SiMe₃(NMe₂) binds at X–H and loses NMe₂ as HNMe₂, changing the surface", "Core levels after a step on hydroxylated α-Al₂O₃(0001), with 5.1 terminal OH and 5.1 bridging OH per nm²: a precursor of Si binds at O–H and loses NMe₂ as HNMe₂, changing the rest of the precursor"], "slab": "The slab was cut from the bulk crystal, with 4 Al–O₃–Al layers, of which the lowest is held. Water was split on it, at places that were sought with the learned potential PET-MAD and ranked in r²SCAN+rVV10. Its back has the same ending, which is held too. Here its cell has 98 O, 56 Al, 36 H, Si and 3 C in all, on 1.37 nm², which makes 0.73 of the added species per nm².", "definition": "A binding energy is the energy that takes one electron out of that atom's core shell, with the other electrons relaxed and the nuclei held, as in the main line of an X-ray photoelectron spectrum (XPS). It counts from the clean face's vacuum level, with the substrate's own lines held where they are on the clean face, as spectra are aligned in practice. A measured spectrum counts from the sample's Fermi level, and so lies several eV lower, so it's the distances between the lines here, the substrate's included, that compare with one. A shift is this line less the other, so that a positive one is a higher binding energy. Its initial-state part is the change in the depth of the shell's Kohn–Sham level without a hole, and its final-state part is the rest, which is negative where the hole is better screened. Satellites, multiplets and vibrations are left out.", "method": "Plane-wave PAW DFT in VASP 6.6.1, in r²SCAN, HSE06 and PBEsol, all on that one structure, with a cutoff of 450 eV, real-space projectors, Gaussian smearing of 0.05 eV, the Γ point, and the Coulomb kernel cut off across the vacuum. The PAW files are O, Al_GW, H, Si_GW and C. Each energy is the difference of two self-consistent total energies, with and without the hole (ΔSCF). The hole is spherical and has no spin, and the rest of the core is frozen. The runs have no spin. The electron leaves the slab. Our own classical correction turns the thin slab, with a hole in every cell, into a thick solid with one hole. It treats the hole as a charge in a layered dielectric (after Komsa and Pasquarello, Phys. Rev. Lett. 110, 095505, 2013), whose permittivity is the slab's own answer to a field in r²SCAN. With a hole the bands' fillings are held, with few or no empty bands, so VASP's warnings of too few bands and of their order are expected. The energy is minimised until a step gains under 3 meV, or for at most 16 steps (twice, if those still gain over 30), in PBEsol from the ground state's orbitals, and then in each other functional from the last one's. That aims at the state which grows out of the ground state, though where the hole pulls an empty level down, electrons can drift into it. Charges are Bader's, from critic2, and count the hole's own. They're only a rough guide to a shift, since a hole makes its atom's basin swell, and the border between two atoms of one element moves easily. So a species' gain of Bader electrons overstates what the hole draws from the slab, most of all where its atom is bonded to the surface. A bond here is a distance within about 0.4 Å of the sum of two covalent radii. For H that is 0.3 Å, so a line's fragment may be named without an H that bridges to the surface.", "scale": "The calculation gives only differences, so each functional is made to match one measured line of each element, which no shift depends on: Si 2p3/2 at 107.1 eV in SiH4 gas (our estimate from the 107.3 eV that Ozaki et al., 2016 give for Si 2p, which we take for the doublet's centre); C 1s at 290.84 eV in CH4 gas (as given by Wang and Chong, 2025); O 1s at 539.9 eV in H2O gas (as given by Ozaki et al., 2016); Al 2p3/2 at 72.7 eV from the Fermi level in aluminium (as given by Preobrajenski et al., 2021), with HSE06 made to match r²SCAN on AlCl3 gas instead. ", "known_errors": "Our lab check was on OH, water and small molecules on oxides, half of them on TiO₂. r²SCAN missed 14 measured shifts between two lines of one element in one sample by 0.30 eV on average, or 11% of their mean size (HSE06 by 0.31 eV and PBEsol by 0.29 eV), and by 1.1 at most, and had the right sign in 14 of the 14 of 0.2 eV or more. It missed 4 distances between lines of unlike elements by 0.34 eV on average, or 0.16% (HSE06 by 0.26 eV and PBEsol by 0.53 eV), and by 0.5 at most. That met our own marks. It had no case like this one, with such a species on this sort of substrate, so these values' errors may be larger. The scale of Al is set in a metallic crystal, and carries over to other materials less well. On such scales r²SCAN's binding energies of gases were off from measurements by -0.1 to +0.1 eV for Sn, -1.2 to -0.3 eV for Ti, -1.1 to -0.3 eV for Cr, +0.3 to +0.4 eV for Fe and +0.2 to +0.9 eV for Co (at most 0.3%), and no other element was tested. A distance between such a line and another element's has that error too, and shifts between like compounds should be surer. On the molecules by which we chose the PAW files, r²SCAN's shifts differed on average from those of all-electron PySCF, whose whole core relaxes, by 0.18 eV for Si (7%; 6 molecules; 0.11 eV in the final-state part alone), 0.05 eV for C (1%; 10 molecules; 0.03 eV in the final-state part alone), 0.03 eV for O (2%; 8 molecules; 0.05 eV in the final-state part alone) and 0.15 eV for Al (6%; 6 molecules; 0.09 eV in the final-state part alone). In tests on a few insulators and semiconductors, a line moved by 0.03 eV on average and 0.16 at most with the holes twice as far apart, at the same coverage (21 holes, in PBEsol); by 0.03 eV on average and 0.10 at most with a thicker slab (9 holes, in PBEsol); by 0.01 eV on average and 0.08 at most with a finer k-mesh (15 holes, in PBEsol); by 0.03 eV on average and 0.13 at most with a cutoff of 600 eV and exact projectors (9 holes, in r²SCAN). Between our thin slabs of one compound, the distance of the substrate's own lines from each other varies by up to about 0.4 eV (0.7 in SrTiO₃). No shift of a surface species from a free molecule was checked against measurements, and such a one also has the error of the face's vacuum level. The lines are for this coverage, and include the field of the species in the other cells. In three PBEsol tests outside metals, a quarter of the coverage moved a line by 0.14 to 0.37 eV, or 14 to 27% of the species' change to the vacuum level. A line also depends on its structure: bonds 0.02 Å shorter moved one molecule's Hf 4f by 0.22 eV.", "substrate": {"about": "Its own lines are of a hole on one atom near the clean slab's middle, which is only 6 Å under its outermost atoms, moved by their initial-state shifts to the mean of that element's atoms there.", "binding_energy_eV": {"Al 2p3/2": {"r²SCAN": 79.81, "HSE06": 79.76, "PBEsol": 79.46}, "O 1s": {"r²SCAN": 536.52, "HSE06": 536.49, "PBEsol": 536.51}}, "electronic_permittivity_in_the_slab's_middle_in_r²SCAN": 3.0, "change_of_the_vacuum_level_from_the_clean_face's_in_r²SCAN_eV": -0.12}, "lines": [{"line": "Si 2p3/2", "atom": "Si1", "which_is": "Si in C3H9Si, bonded to 3 C, and to O of the surface", "atoms_like_it_with_itself": 1, "bond_lengths_ang": {"C": [1.86, 1.87, 1.87], "surface O": [1.63]}, "height_over_the_clean_face's_outermost_heavy_atom_ang": 1.4, "binding_energy_eV": {"r²SCAN": 105.73, "HSE06": 105.75, "PBEsol": 105.65}, "shifts": [{"from": "free SiMe3(NMe2)'s Si bonded to N and 3 C", "eV": {"r²SCAN": -0.13, "HSE06": -0.12, "PBEsol": -0.21}, "initial-state_part_in_r²SCAN_eV": 0.42, "final-state_part_in_r²SCAN_eV": -0.55}], "in_r²SCAN": {"bader_charge_without_and_with_the_hole_e": [2.92, 2.29], "species'_gain_of_bader_electrons_with_the_hole": 0.21, "correction_for_the_hole's_images_already_included_eV": 2.85}}, {"line": "C 1s", "atom": "C2", "which_is": "C in C3H9Si, bonded to 3 H and Si", "atoms_like_it_with_itself": 3, "bond_lengths_ang": {"H": [1.09, 1.09, 1.09], "Si": [1.87]}, "height_over_the_clean_face's_outermost_heavy_atom_ang": 2.1, "binding_energy_eV": {"r²SCAN": 289.27, "HSE06": 289.31, "PBEsol": 289.27}, "shifts": [{"from": "free SiMe3(NMe2)'s C bonded to 3 H and Si", "eV": {"r²SCAN": -0.4, "HSE06": -0.38, "PBEsol": -0.47}, "initial-state_part_in_r²SCAN_eV": 0.28, "final-state_part_in_r²SCAN_eV": -0.68}], "in_r²SCAN": {"bader_charge_without_and_with_the_hole_e": [-0.74, -1.39], "species'_gain_of_bader_electrons_with_the_hole": 0.07, "range_of_the_like_atoms'_initial-state_shifts_from_this_one_eV": [-0.24, 0.17], "correction_for_the_hole's_images_already_included_eV": 2.9}}, {"line": "O 1s", "atom": "O3", "which_is": "surface O bonded to Al, and to Si of the species", "atoms_like_it_with_itself": 1, "bond_lengths_ang": {"Al": [1.69], "species Si": [1.63]}, "height_over_the_clean_face's_outermost_heavy_atom_ang": 0.0, "binding_energy_eV": {"r²SCAN": 536.05, "HSE06": 535.99, "PBEsol": 536.04}, "shifts": [{"from": "the substrate's own line", "eV": {"r²SCAN": -0.47, "HSE06": -0.5, "PBEsol": -0.47}, "initial-state_part_in_r²SCAN_eV": -0.82, "final-state_part_in_r²SCAN_eV": 0.35}], "in_r²SCAN": {"bader_charge_without_and_with_the_hole_e": [-1.64, -0.9], "correction_for_the_hole's_images_already_included_eV": 2.69}}], "agreement_of_the_functionals": {"shifts_whose_sign_they_agree_on": 3, "shifts_whose_sign_they_disagree_on": 0, "their_mean_span": "0.07 eV, or 21% of the shifts' mean size"}, "clean_face's_top_atoms'_binding_energies_in_r²SCAN_eV": ["O bonded to H and Al, 0.0 Å deep: 537.04", "O bonded to H and 3 Al, 2.2 Å deep: 539.09", "O bonded to 3 Al, 2.4 Å deep: 536.26"], "structure": {"about": "In Å, with z along the outward normal. The atoms with lines are numbered, and the rest of the species and the slab's nearest atoms follow.", "cell_ang": [[12.576, 0.0, 0.0], [-6.288, 10.891, 0.0], [0.0, 0.0, 26.0]], "atoms": ["Si1 0.00 0.00 0.00", "C2 -1.62 0.69 0.62", "O3 -0.23 -0.63 -1.48", "C 1.26 1.37 -0.18", "H 2.23 0.95 -0.49", "H 0.96 2.11 -0.93", "H 1.45 1.93 0.75", "H -1.53 1.13 1.61", "H -2.37 -0.12 0.68", "H -2.02 1.45 -0.06", "C 0.64 -1.32 1.15", "H -0.06 -2.15 1.21", "H 0.80 -0.93 2.16", "H 1.59 -1.71 0.78", "Al 0.01 -0.53 -3.15", "H -0.52 3.72 -0.80", "H 1.70 1.42 -2.89", "H -4.11 0.62 -0.82", "H -1.84 -1.76 -2.90", "H 4.33 2.42 -0.87", "O -1.34 -1.64 -3.73", "O 3.86 2.99 -1.48", "O -4.53 1.21 -1.44", "O -0.29 1.04 -3.86", "O -0.95 4.29 -1.44", "O 1.48 -1.15 -3.84", "O 2.31 1.50 -3.65", "O 0.59 3.50 -3.84", "H -2.78 2.94 -2.90", "Al 3.67 2.64 -3.14", "Al -0.86 4.16 -3.14"]}, "run_times": ["the ground state of a slab in VASP, in PBEsol and then r²SCAN and then HSE06, with its answer to a field (194 atoms): 2,392 s on 16 vCPUs (AMD EPYC).", "a core hole of a slab in VASP, in PBEsol and then r²SCAN and then HSE06, 3 runs (194 atoms): 1,435 to 1,769 s each on 16 vCPUs (AMD EPYC, Intel Xeon)."]}